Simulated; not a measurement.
{"formula": "Sb2TeS2", "space_group": "R3m", "property": "point defect", "of": {"defect": "S vacancy", "site": ["S", "3a", 0, 0, 0.8312]}, "method": {"name": "DD-RSH-CAM supercell at one k-point, with the atoms held where r²SCAN+rVV10 left them after a search in PBEsol, and corrected for its size", "program": "VASP 6.6.1, with our DFT code for the band gap and the permittivities, and pydefect 0.10.1 for the correction", "known_error": "Seven anion vacancies' levels were 0.2 eV from measured ones on average."}, "notes": ["The remaining notes are on the crystal's structure and ground state.", "Without spin–orbit coupling, a narrow gap in r²SCAN+rVV10 of a compound of Sb, Te, Hg or Tl can be too wide as well as too narrow.", "With spin–orbit coupling a gap in r²SCAN+rVV10 is usually too narrow, so it needn't be nearer the real one than the gap without."], "caution": "Some of these results are doubtful; see the notes after them.", "values": {"host_band_gap_eV": 0.93, "stable_charges": null, "transition_levels": [{"charges": "+2/+1", "above_valence_band_eV": null, "below_conduction_band_eV": null}, {"charges": "+1/0", "above_valence_band_eV": null, "below_conduction_band_eV": null}]}, "structure": {"cell": {"a": 4.026, "c": 28.719}, "sites": [["Sb", "3a", 0, 0, 0], ["Sb", "3a", 0, 0, 0.2121], ["Te", "3a", 0, 0, 0.3958], ["S", "3a", 0, 0, 0.6048], ["S", "3a", 0, 0, 0.8312]], "relaxed_in": "r²SCAN+rVV10", "starting_structure": "a calculated one from the Alexandria database"}, "ground_state": {"method": "r²SCAN+rVV10", "program": "our DFT code", "energy_above_hull_meV_per_atom": 44, "magnetic_order": "none"}, "notes_on_the_results": {"notes": ["Charges from +2 to 0 were calculated, in a supercell of 50 atoms whose images lie 10.7 Å apart. There, at one mean-value k-point, away from Γ, VASP relaxed eight defect structures with PBEsol, and then, with r²SCAN+rVV10, the best at each charge that the defect held. A relaxation stops, often at its first step in the second functional, once it is predicted to gain under 4 meV more in the first or 8 meV in the second, and that gain is counted. One that runs out of steps may have up to 50 meV left. The size correction (after Kumagai and Oba) uses a static permittivity of 17 to over 200 by axis. Of two sites it is on the one that is lowest at a charge of +2, by 0.27 eV in PBEsol. Its other charges were started only there, and on another site its levels may differ.", "VASP then ran DD-RSH-CAM on two of the defect's structures and on the perfect cell, with the atoms held. Those are the states that were stable in r²SCAN or might become so, and the hybrid hasn't tested any other charge. The valence-band top is the perfect cell's highest level, moved by r²SCAN's step from its k-point to the true top, and the gap of 0.9 eV is DD-RSH-CAM's by our DFT code. These values leave out spin–orbit coupling, which narrows the ground state's gap by 0.31 eV. DD-RSH-CAM's share of exact exchange falls from 100% at short range to 5% at long range, which is the inverse of the crystal's electronic permittivity, and is half way between at 0.4 Å.", "As the Fermi level rises through the gap, the defect's charge seems to go from +2 to +1, then 0. (+2/+1) isn't settled: at a charge of +1, no state was found that holds its electron, but with a calculated band mass of 20 free-electron masses that would be bound too tightly for a hydrogen-like model. Whatever that state's energy, the charges +2 and 0 cross 0.90 eV above the valence-band top and 0.03 eV below the conduction-band bottom. (+1/0) isn't settled: at a charge of +1, no state was found that holds its electron, but with a calculated band mass of 20 free-electron masses that would be bound too tightly for a hydrogen-like model. The charge of 0 may not be stable at all, since the state at a charge of +1 may lie lower. No negative state was found to be stable in the gap.", "Counting from the valence-band top, the study from r²SCAN+rVV10's energies, in HSE06's gap of 1.1 eV, has (+2/0) unsettled at 0.85 eV.", "At a charge of +2, its 3 nearest Sb (at first 2.70 Å away) move about 0.15 Å outwards. At a charge of 0, its 3 nearest Sb (at first 2.70 Å away) move by up to 0.5 Å inwards.", "No run was made at a negative charge, since the search stops where PBEsol shows no level of the defect's own for more electrons, so such a state isn't ruled out."]}, "run_times": {"this_property": ["Our DFT code, r²SCAN DFPT permittivity and Born charges with their ground state (5 atoms, 200 k-points, 1,350-point k-mesh for the density and further k-points of its own for the field's response): 66 s on 16 vCPUs (AMD EPYC).", "Our DFT code, RPA@r²SCAN dielectric matrix at one q-point with its ground state (5 atoms, 4 k-points, 1,206 empty bands, 150 eV screening cutoff): 5 s on 16 vCPUs (AMD EPYC).", "Our DFT code, DD-RSH-CAM single point (5 atoms, 121 k-points): 27 s on 16 vCPUs (AMD EPYC).", "Our DFT code, DD-RSH-CAM's screened stand-in single point with band energies (5 atoms, 121 k-points, bands at 6 k-points): 94 s on 16 vCPUs (AMD EPYC).", "Our DFT code, r²SCAN single point, 2 runs (5 atoms): 8 s (100 k-points) and 9 s (392 k-points) on 4 vCPUs (Intel Xeon).", "Our DFT code, r²SCAN single point with band energies, 7 runs (5 atoms): from 7 s (200 k-points, bands at 60 k-points) to 16 s (200 k-points, bands at 104 k-points) on 4 vCPUs, summing to 77 s.", "Our DFT code, HSE06 single point with band energies (5 atoms, 121 k-points, bands at 6 k-points): 75 s on 16 vCPUs (AMD EPYC).", "Our DFT code, r²SCAN DFPT Γ-point phonons, permittivity and Born charges with their ground state (5 atoms, 200 k-points, 1,350-point k-mesh for the density and further k-points of its own for the field's response): 3.3 min on 4 vCPUs (Intel Xeon 6975P-C).", "Our DFT code, r²SCAN DFPT Γ-point phonons with their ground state (5 atoms, 722 k-points): 4 s on one H100 GPU.", "pydefect, finite-size charge corrections, 7 runs: 2 to 4 s each on 4 vCPUs, summing to 21 s.", "Its runs, timed or not, include those on the perfect crystal, and the semilocal search for the defect's structures."]}}